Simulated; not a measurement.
{"formula": "SrAl2O4", "space_group": "P2_1", "property": "point defect", "of": {"defect": "Mg on Al's site", "site": ["Al", "2a", 0.2883, 0.662, 0.8099]}, "method": {"name": "HSE06 supercell at one k-point, with the atoms held where r²SCAN left them after a search in PBEsol, and corrected for its size", "program": "VASP 6.6.1, with our DFT code for the band gap and the permittivities, and pydefect 0.10.1 for the correction", "known_error": "Only two deep acceptors' levels were checked, which were 0.06 and 0.13 eV deeper than measured."}, "notes": ["Only the nearest neighbours are listed, so longer bonds may be left out.", "The remaining notes are on the crystal's structure and ground state.", "The gap in r²SCAN is typically 20 to 30% too narrow, by our tests."], "caution": "Some of these results are doubtful; see the notes after them.", "values": {"host_band_gap_eV": 5.95, "stable_charges": [0, -1], "transition_levels": [{"charges": "0/-1", "above_valence_band_eV": 1.19, "below_conduction_band_eV": 4.77}]}, "structure": {"cell": {"a": 5.164, "b": 8.808, "c": 8.445, "beta": 93.5}, "sites": [["Sr", "2a", 0.199, 0, 0.0303], ["Sr", "2a", 0.2516, 0.9929, 0.4898], ["Al", "2a", 0.2, 0.323, 0.32], ["Al", "2a", 0.2222, 0.3247, 0.7082], ["Al", "2a", 0.2713, 0.6547, 0.2], ["Al", "2a", 0.2883, 0.662, 0.8099], ["O", "2a", 0.0623, 0.1985, 0.8287], ["O", "2a", 0.0979, 0.8276, 0.7941], ["O", "2a", 0.1016, 0.5093, 0.7322], ["O", "2a", 0.1181, 0.275, 0.5131], ["O", "2a", 0.3439, 0.5027, 0.3282], ["O", "2a", 0.3541, 0.6064, 0.0082], ["O", "2a", 0.4083, 0.1769, 0.2687], ["O", "2a", 0.4369, 0.8218, 0.2639]], "relaxed_in": "r²SCAN", "starting_structure": "a measured one from the Crystallography Open Database"}, "ground_state": {"method": "r²SCAN", "program": "our DFT code", "energy_above_hull_meV_per_atom": 0, "magnetic_order": "none"}, "notes_on_the_results": {"notes": ["Charges from +3 to −1 were calculated, in a supercell of 56 atoms whose images lie 9.6 Å apart. There, at one mean-value k-point, away from Γ, VASP relaxed 17 defect structures with PBEsol, and then, with r²SCAN, the best at each charge that the defect held. A relaxation stops, often at its first step in the second functional, once it is predicted to gain under 4 meV more in the first or 8 meV in the second, and that gain is counted. One that runs out of steps may have up to 50 meV left. The size correction (after Kumagai and Oba) uses a static permittivity of 7.1 to 10.6 by axis. Of three sites it is on the one that is lowest at a charge of −1, by 0.01 and 0.03 eV in PBEsol. Its other charges were started only there, and on another site its levels may differ. Of the four sites that Al has, only three were calculated.", "VASP then ran HSE06 on three of the defect's structures and on the perfect cell, with the atoms held. Those are the states that were stable in r²SCAN or might become so, and the hybrid hasn't tested any other charge. The valence-band top is the perfect cell's highest level, moved by r²SCAN's step from its k-point to the true top, and the gap of 6.0 eV is HSE06's by our DFT code.", "As the Fermi level rises through the gap, the defect's charge goes from 0 to −1. (0/−1) lies 1.19 eV above the valence-band top and 4.77 eV below the conduction-band bottom. No positive state was found to be stable in the gap (though the crossing (+1/0) lies only 0.07 eV inside the valence band).", "Counting from the valence-band top, the study from r²SCAN's energies, in the same gap, has (0/−1) at 1.39 eV.", "At a charge of −1, it has 4 O at 1.88 to 1.93 Å, where Al had 4 O at 1.75 Å. At a charge of 0, with one unpaired electron and 86% of the atoms' spin on two O, it has 4 O at 1.87 to 1.95 Å, where Al had 4 O at 1.75 Å.", "At a charge of +1, HSE06 leaves a force of 1.2 eV/Å, net of any in the perfect cell, on an atom of a localised state that misses being stable by 0.07 eV, so that state might gain up to some tenths of an eV by relaxing.", "HSE06 often makes so wide a gap too narrow, by a few tenths of an eV or, in the widest, by over 2 eV, so levels may lie further from one edge or both than is given, and one just inside the true gap may be missed."]}, "run_times": {"this_property": ["Our DFT code, r²SCAN single point (28 atoms, 24 k-points): 19 s on 4 vCPUs (AMD EPYC).", "Our DFT code, HSE06 single point with band energies (28 atoms, 16 k-points, bands at 1 k-point): 72 s on 16 vCPUs (AMD EPYC).", "Our DFT code, r²SCAN single point with band energies (28 atoms, 54 k-points, bands at 4 k-points): 8 s on 16 vCPUs (AMD EPYC).", "Our DFT code, r²SCAN DFPT Γ-point phonons, permittivity and Born charges with their ground state (28 atoms, 24 k-points, further k-points of its own for the field's response): 69 s on 16 vCPUs (AMD EPYC).", "pydefect, finite-size charge corrections, 19 runs: 2 to 3 s each on 4 vCPUs (AMD EPYC), summing to 50 s.", "Its runs, timed or not, include those on the perfect crystal, and the semilocal search for the defect's structures."]}}